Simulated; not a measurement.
{"series": "Responses to fields and strains: Al0.75Sc0.25N with 8 Ga on cation sites, in a cell of 48 formula units, as a film", "what_changes": "the strain", "about": "These values are gathered from the members' own records, and the series may have further members that aren't given here. A pair of members is compared in the methods that have both. The methods disagree on it if two put it in opposite orders, each by more than any stated margin, and it's otherwise too close to tell if one is within that margin. Signs are counted likewise. A percentage is null where the mean size is within the margin. Agreement between methods doesn't show that they're right.", "quantities": [{"quantity": "the wurtzite phase's static permittivity along c", "methods_and_checks": ["DFT, for one domain at 0 K, from structures that the learned potential PET-MAD proposed. Each functional has its own relaxations. Against measurements, the static permittivity of stress-free cells in r²SCAN+rVV10 had errors of −35 to +15% (9 values) in AlN and its alloys."], "members": [{"member": "-3%", "r²SCAN+rVV10": 10.7, "r²SCAN": 10.75, "PBEsol": 11.32, "LDA": 11.07}, {"member": "-2%", "r²SCAN+rVV10": 11.05, "r²SCAN": 11.1, "PBEsol": 11.7, "LDA": 11.44}, {"member": "-1%", "r²SCAN+rVV10": 11.48, "r²SCAN": 11.52, "PBEsol": 12.17, "LDA": 11.91}, {"member": "0%", "r²SCAN+rVV10": 11.99, "r²SCAN": 12.02, "PBEsol": 12.75, "LDA": 12.48}, {"member": "1%", "r²SCAN+rVV10": 12.59, "r²SCAN": 12.61, "PBEsol": 13.44, "LDA": 13.18}, {"member": "2%", "r²SCAN+rVV10": 13.28, "r²SCAN": 13.28, "PBEsol": 14.27, "LDA": 14.01}, {"member": "3%", "r²SCAN+rVV10": 14.06, "r²SCAN": 14.03, "PBEsol": 15.25, "LDA": 15.0}], "agreement": {"margin": 0.05, "all methods": {"on_each_member's_sign": {"agree": 7, "disagree": 0}, "on_each_pair's_order": {"agree": 21, "disagree": 0}}, "r²SCAN against r²SCAN+rVV10": {"on_each_member's_sign": {"agree": 7, "disagree": 0}, "on_each_pair's_order": {"agree": 21, "disagree": 0}, "mean_difference": 0.0229, "mean_absolute_difference_as_percent_of_the_mean_size": 0.3, "mean_absolute_difference_in_changes_between_members_as_percent_of_their_mean_size": 2.3}, "PBEsol against r²SCAN+rVV10": {"on_each_member's_sign": {"agree": 7, "disagree": 0}, "on_each_pair's_order": {"agree": 21, "disagree": 0}, "mean_difference": 0.821, "mean_absolute_difference_as_percent_of_the_mean_size": 6.8, "mean_absolute_difference_in_changes_between_members_as_percent_of_their_mean_size": 16.3}, "LDA against r²SCAN+rVV10": {"on_each_member's_sign": {"agree": 7, "disagree": 0}, "on_each_pair's_order": {"agree": 21, "disagree": 0}, "mean_difference": 0.563, "mean_absolute_difference_as_percent_of_the_mean_size": 4.6, "mean_absolute_difference_in_changes_between_members_as_percent_of_their_mean_size": 16.3}}}, {"quantity": "the wurtzite phase's e33, in C/m²", "methods_and_checks": ["DFT, for one domain at 0 K, from structures that the learned potential PET-MAD proposed. Each functional has its own relaxations. Against measurements, the constants e of stress-free cells in r²SCAN+rVV10 had errors of −13 to +24% (14 values) in AlN and its alloys."], "members": [{"member": "-3%", "r²SCAN+rVV10": 1.2, "r²SCAN": 1.14, "PBEsol": 1.22, "LDA": 1.3}, {"member": "-2%", "r²SCAN+rVV10": 1.46, "r²SCAN": 1.4, "PBEsol": 1.49, "LDA": 1.58}, {"member": "-1%", "r²SCAN+rVV10": 1.74, "r²SCAN": 1.66, "PBEsol": 1.78, "LDA": 1.88}, {"member": "0%", "r²SCAN+rVV10": 2.02, "r²SCAN": 1.94, "PBEsol": 2.09, "LDA": 2.2}, {"member": "1%", "r²SCAN+rVV10": 2.31, "r²SCAN": 2.23, "PBEsol": 2.41, "LDA": 2.54}, {"member": "2%", "r²SCAN+rVV10": 2.6, "r²SCAN": 2.52, "PBEsol": 2.75, "LDA": 2.88}, {"member": "3%", "r²SCAN+rVV10": 2.89, "r²SCAN": 2.8, "PBEsol": 3.09, "LDA": 3.23}], "agreement": {"margin": 0.015, "all methods": {"on_each_member's_sign": {"agree": 7, "disagree": 0}, "on_each_pair's_order": {"agree": 21, "disagree": 0}}, "r²SCAN against r²SCAN+rVV10": {"on_each_member's_sign": {"agree": 7, "disagree": 0}, "on_each_pair's_order": {"agree": 21, "disagree": 0}, "mean_difference": -0.0757, "mean_absolute_difference_as_percent_of_the_mean_size": 3.7, "mean_absolute_difference_in_changes_between_members_as_percent_of_their_mean_size": 1.6}, "PBEsol against r²SCAN+rVV10": {"on_each_member's_sign": {"agree": 7, "disagree": 0}, "on_each_pair's_order": {"agree": 21, "disagree": 0}, "mean_difference": 0.0871, "mean_absolute_difference_as_percent_of_the_mean_size": 4.3, "mean_absolute_difference_in_changes_between_members_as_percent_of_their_mean_size": 10.6}, "LDA against r²SCAN+rVV10": {"on_each_member's_sign": {"agree": 7, "disagree": 0}, "on_each_pair's_order": {"agree": 21, "disagree": 0}, "mean_difference": 0.199, "mean_absolute_difference_as_percent_of_the_mean_size": 9.8, "mean_absolute_difference_in_changes_between_members_as_percent_of_their_mean_size": 14.3}}}, {"quantity": "the wurtzite phase's d33 with its plane clamped, in pm/V", "methods_and_checks": ["DFT, for one domain at 0 K, from structures that the learned potential PET-MAD proposed. Each functional has its own relaxations. Against measurements, the constants d of stress-free cells in r²SCAN+rVV10 had errors of −22 to +28% (9 values) in AlN and its alloys."], "members": [{"member": "-3%", "r²SCAN+rVV10": 3.55, "r²SCAN": 3.37, "PBEsol": 3.84, "LDA": 3.94}, {"member": "-2%", "r²SCAN+rVV10": 4.69, "r²SCAN": 4.48, "PBEsol": 5.14, "LDA": 5.25}, {"member": "-1%", "r²SCAN+rVV10": 6.09, "r²SCAN": 5.82, "PBEsol": 6.74, "LDA": 6.88}, {"member": "0%", "r²SCAN+rVV10": 7.77, "r²SCAN": 7.44, "PBEsol": 8.73, "LDA": 8.93}, {"member": "1%", "r²SCAN+rVV10": 9.77, "r²SCAN": 9.36, "PBEsol": 11.22, "LDA": 11.44}, {"member": "2%", "r²SCAN+rVV10": 12.11, "r²SCAN": 11.62, "PBEsol": 14.3, "LDA": 14.52}, {"member": "3%", "r²SCAN+rVV10": 14.89, "r²SCAN": 14.29, "PBEsol": 18.17, "LDA": 18.32}], "agreement": {"margin": 0.05, "all methods": {"on_each_member's_sign": {"agree": 7, "disagree": 0}, "on_each_pair's_order": {"agree": 21, "disagree": 0}}, "r²SCAN against r²SCAN+rVV10": {"on_each_member's_sign": {"agree": 7, "disagree": 0}, "on_each_pair's_order": {"agree": 21, "disagree": 0}, "mean_difference": -0.356, "mean_absolute_difference_as_percent_of_the_mean_size": 4.2, "mean_absolute_difference_in_changes_between_members_as_percent_of_their_mean_size": 3.7}, "PBEsol against r²SCAN+rVV10": {"on_each_member's_sign": {"agree": 7, "disagree": 0}, "on_each_pair's_order": {"agree": 21, "disagree": 0}, "mean_difference": 1.32, "mean_absolute_difference_as_percent_of_the_mean_size": 15.7, "mean_absolute_difference_in_changes_between_members_as_percent_of_their_mean_size": 25.2}, "LDA against r²SCAN+rVV10": {"on_each_member's_sign": {"agree": 7, "disagree": 0}, "on_each_pair's_order": {"agree": 21, "disagree": 0}, "mean_difference": 1.49, "mean_absolute_difference_as_percent_of_the_mean_size": 17.7, "mean_absolute_difference_in_changes_between_members_as_percent_of_their_mean_size": 26.1}}}, {"quantity": "the wurtzite phase's thickness coupling kt², in %", "methods_and_checks": ["DFT, for one domain at 0 K, from structures that the learned potential PET-MAD proposed. Each functional has its own relaxations. Against measurements, the coupling of stress-free cells in r²SCAN+rVV10 had errors of −4 to +94% (7 values) in AlN and its alloys."], "members": [{"member": "-3%", "r²SCAN+rVV10": 4.3, "r²SCAN": 3.9, "PBEsol": 4.5, "LDA": 5.0}, {"member": "-2%", "r²SCAN+rVV10": 6.5, "r²SCAN": 6.0, "PBEsol": 6.9, "LDA": 7.6}, {"member": "-1%", "r²SCAN+rVV10": 9.4, "r²SCAN": 8.7, "PBEsol": 10.0, "LDA": 10.9}, {"member": "0%", "r²SCAN+rVV10": 12.9, "r²SCAN": 12.0, "PBEsol": 13.9, "LDA": 15.1}, {"member": "1%", "r²SCAN+rVV10": 16.8, "r²SCAN": 15.8, "PBEsol": 18.5, "LDA": 19.9}, {"member": "2%", "r²SCAN+rVV10": 21.1, "r²SCAN": 19.9, "PBEsol": 23.7, "LDA": 25.2}, {"member": "3%", "r²SCAN+rVV10": 25.7, "r²SCAN": 24.4, "PBEsol": 29.4, "LDA": 30.8}], "agreement": {"margin": 0.15, "all methods": {"on_each_member's_sign": {"agree": 7, "disagree": 0}, "on_each_pair's_order": {"agree": 21, "disagree": 0}}, "r²SCAN against r²SCAN+rVV10": {"on_each_member's_sign": {"agree": 7, "disagree": 0}, "on_each_pair's_order": {"agree": 21, "disagree": 0}, "mean_difference": -0.857, "mean_absolute_difference_as_percent_of_the_mean_size": 6.2, "mean_absolute_difference_in_changes_between_members_as_percent_of_their_mean_size": 4.4}, "PBEsol against r²SCAN+rVV10": {"on_each_member's_sign": {"agree": 7, "disagree": 0}, "on_each_pair's_order": {"agree": 21, "disagree": 0}, "mean_difference": 1.46, "mean_absolute_difference_as_percent_of_the_mean_size": 10.5, "mean_absolute_difference_in_changes_between_members_as_percent_of_their_mean_size": 15.9}, "LDA against r²SCAN+rVV10": {"on_each_member's_sign": {"agree": 7, "disagree": 0}, "on_each_pair's_order": {"agree": 21, "disagree": 0}, "mean_difference": 2.54, "mean_absolute_difference_as_percent_of_the_mean_size": 18.4, "mean_absolute_difference_in_changes_between_members_as_percent_of_their_mean_size": 20.6}}}, {"quantity": "the wurtzite phase's C33, in GPa", "methods_and_checks": ["DFT, for one domain at 0 K, from structures that the learned potential PET-MAD proposed. Each functional has its own relaxations. Against measurements, the stiffness of stress-free cells in r²SCAN+rVV10 had errors of −16 to +14% (19 values) in AlN and its alloys."], "members": [{"member": "-3%", "r²SCAN+rVV10": 338.0, "r²SCAN": 338.0, "PBEsol": 317.0, "LDA": 330.0}, {"member": "-2%", "r²SCAN+rVV10": 311.0, "r²SCAN": 312.0, "PBEsol": 290.0, "LDA": 301.0}, {"member": "-1%", "r²SCAN+rVV10": 285.0, "r²SCAN": 286.0, "PBEsol": 264.0, "LDA": 274.0}, {"member": "0%", "r²SCAN+rVV10": 260.0, "r²SCAN": 262.0, "PBEsol": 239.0, "LDA": 247.0}, {"member": "1%", "r²SCAN+rVV10": 237.0, "r²SCAN": 238.0, "PBEsol": 215.0, "LDA": 222.0}, {"member": "2%", "r²SCAN+rVV10": 215.0, "r²SCAN": 217.0, "PBEsol": 192.0, "LDA": 198.0}, {"member": "3%", "r²SCAN+rVV10": 194.0, "r²SCAN": 196.0, "PBEsol": 170.0, "LDA": 176.0}], "agreement": {"margin": 1.5, "all methods": {"on_each_member's_sign": {"agree": 7, "disagree": 0}, "on_each_pair's_order": {"agree": 21, "disagree": 0}}, "r²SCAN against r²SCAN+rVV10": {"on_each_member's_sign": {"agree": 7, "disagree": 0}, "on_each_pair's_order": {"agree": 21, "disagree": 0}, "mean_difference": 1.29, "mean_absolute_difference_as_percent_of_the_mean_size": 0.5, "mean_absolute_difference_in_changes_between_members_as_percent_of_their_mean_size": 1.3}, "PBEsol against r²SCAN+rVV10": {"on_each_member's_sign": {"agree": 7, "disagree": 0}, "on_each_pair's_order": {"agree": 21, "disagree": 0}, "mean_difference": -21.9, "mean_absolute_difference_as_percent_of_the_mean_size": 8.3, "mean_absolute_difference_in_changes_between_members_as_percent_of_their_mean_size": 2.1}, "LDA against r²SCAN+rVV10": {"on_each_member's_sign": {"agree": 7, "disagree": 0}, "on_each_pair's_order": {"agree": 21, "disagree": 0}, "mean_difference": -13.1, "mean_absolute_difference_as_percent_of_the_mean_size": 5.0, "mean_absolute_difference_in_changes_between_members_as_percent_of_their_mean_size": 7.1}}}]}